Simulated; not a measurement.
{"material": "amorphous Si₀.₇Sn₀.₃O₂ on GaN", "family": "amorphous insulators on GaN and silicon carbide", "design": {"channel": "GaN", "host": "Si", "guest": "Sn", "share": 0.3, "nitrogen": 0}, "what": "one periodic stack of amorphous Si₀.₇Sn₀.₃O₂ and GaN(0001), with two interfaces", "formula": "Ga120Sn12H18N120O89Si28", "method": "Quenched from the melt with the learned potential PET-MAD, and partly relaxed in r²SCAN with the channel's inner planes held. The barriers use this stack's line-up, HSE06 edges for the channel, and dielectric-dependent PBE0 edges for the vibrating glass. The channel is two mirrored halves, whose backs are capped with hydrogen and face each other across a gap.", "check_against_measurements": {"summary": "Barriers for holes were compared with 18 photoemission values from three groups, mostly of simple oxides on GaN. A change of insulator within one group's values was 0.63 eV off, against 1.03 eV for predicting no change, but among the metal oxides alone it was hardly better than predicting no change. Barriers for electrons failed the same check (1.6 eV off, no better than no change), and oxynitrides, the interface's own dipole and the other properties are unchecked.", "properties": {"barrier for holes": {"bar": "missed, with an error in a change of 0.63 eV, where 0.5 was allowed and predicting no change gives 1.03", "least_change_taken_as_resolved": "0.65 eV"}}, "failed": {"barrier for electrons": "an error in a change of 1.63 eV, against a bar of 0.50 and 1.60 for predicting no change"}}, "known_limit": "Against 12 measured cases on GaN and SiC, ten of this method's conduction edges were within about 0.8 eV, as often high as low. MgO's was about 3 eV too low, and that of an oxide of Al and Ti 1.5 eV too high. So a change in the barrier for electrons between insulators was no better than predicting none.", "caveats": ["By our own rule, a cell is partly crystallised if its cations' strongest Bragg peak is over half a perfect crystal's. Glassy ones have 0.15 to 0.4 of it, and some lie between.", "The hybrid's gaps of these glasses can miss those of real films by about 2 eV either way. Silica's is 9.9 eV against a measured 8.9 (Afanas'ev and Stesmans, 2000), and MgO's barriers on GaN are 2.3 eV for holes and 0.1 for electrons, against a measured 1.2 and 2.8 (Supardan and colleagues, 2019)."], "against_photoemission": "This very pair wasn't compared. In the check's SiO₂ on GaN, the barrier for holes is within 0.1 eV of the median of 2 series of measurements (whose values span 1.2 eV). This design may miss by another amount.", "quench_ps": 13.8, "partly_crystallised": false, "strongest_bragg_peak_of_the_cations": 0.182, "barriers_ev": {"electrons": 1.071, "holes": 2.622}, "r2scan_gap_at_one_k_point_ev": 1.61, "largest_force_left_ev_angstrom": 0.143, "structure_from_learned_potential": {"lattice_angstrom": [[9.567, 5.524, 0.0], [-9.567, 5.524, 0.0], [0.0, 0.0, 48.215]], "sites_fractional": [["Ga", 0.9987, 0.4995, 0.5812], ["Ga", 0.1665, 0.8332, 0.5815], ["Ga", 0.9979, 0.001, 0.5807], ["Ga", 0.166, 0.3343, 0.5801], ["Ga", 0.3294, 0.6649, 0.5823], ["Ga", 0.3338, 0.1711, 0.5821], ["Ga", 0.5043, 0.5092, 0.5835], ["Ga", 0.6636, 0.8349, 0.5787], ["Ga", 0.4982, 0.9999, 0.5783], ["Ga", 0.6568, 0.3273, 0.5841], ["Ga", 0.8345, 0.6713, 0.5832], ["Ga", 0.8293, 0.1661, 0.582], ["N", 0.1647, 0.6664, 0.5678], ["N", 0.3309, 0.004, 0.5687], ["N", 0.1673, 0.1683, 0.5687], ["N", 0.3342, 0.4996, 0.5685], ["N", 0.4935, 0.8272, 0.5668], ["N", 0.4978, 0.3382, 0.5693], ["N", 0.6717, 0.6716, 0.5681], ["N", 0.8327, 0.0015, 0.5676], ["N", 0.6664, 0.1707, 0.5675], ["N", 0.8278, 0.4988, 0.5713], ["N", 0.9994, 0.8338, 0.5686], ["N", 0.9971, 0.3303, 0.5682], ["Ga", 0.167, 0.6667, 0.528], ["Ga", 0.3325, 0.0006, 0.528], ["Ga", 0.1673, 0.1671, 0.528], ["Ga", 0.3344, 0.5004, 0.5283], ["Ga", 0.4985, 0.8315, 0.5272], ["Ga", 0.5001, 0.3344, 0.5288], ["Ga", 0.6674, 0.6667, 0.528], ["Ga", 0.8335, 0.0007, 0.5276], ["Ga", 0.6675, 0.1682, 0.5278], ["Ga", 0.8319, 0.4995, 0.5292], ["Ga", 0.9995, 0.8328, 0.5282], ["Ga", 0.9992, 0.3325, 0.5279], ["N", 0.0, 0.5, 0.5148], ["N", 0.1667, 0.8333, 0.5148], ["N", 0.0, 0.0, 0.5148], ["N", 0.1667, 0.3333, 0.5148], ["N", 0.3333, 0.6667, 0.5148], ["N", 0.3333, 0.1667, 0.5148], ["N", 0.5, 0.5, 0.5148], ["N", 0.6667, 0.8333, 0.5148], ["N", 0.5, 0.0, 0.5148], ["N", 0.6667, 0.3333, 0.5148], ["N", 0.8333, 0.6667, 0.5148], ["N", 0.8333, 0.1667, 0.5148], ["Ga", 0.0, 0.5, 0.4742], ["Ga", 0.1667, 0.8333, 0.4742], ["Ga", 0.0, 0.0, 0.4742], ["Ga", 0.1667, 0.3333, 0.4742], ["Ga", 0.3333, 0.6667, 0.4742], ["Ga", 0.3333, 0.1667, 0.4742], ["Ga", 0.5, 0.5, 0.4742], ["Ga", 0.6667, 0.8333, 0.4742], ["Ga", 0.5, 0.0, 0.4742], ["Ga", 0.6667, 0.3333, 0.4742], ["Ga", 0.8333, 0.6667, 0.4742], ["Ga", 0.8333, 0.1667, 0.4742], ["N", 0.1667, 0.6667, 0.4609], ["N", 0.3333, 1.0, 0.4609], ["N", 0.1667, 0.1667, 0.4609], ["N", 0.3333, 0.5, 0.4609], ["N", 0.5, 0.8333, 0.4609], ["N", 0.5, 0.3333, 0.4609], ["N", 0.6667, 0.6667, 0.4609], ["N", 0.8333, 1.0, 0.4609], ["N", 0.6667, 0.1667, 0.4609], ["N", 0.8333, 0.5, 0.4609], ["N", 0.0, 0.8333, 0.4609], ["N", 1.0, 0.3333, 0.4609], ["Ga", 0.1667, 0.6667, 0.4203], ["Ga", 0.3333, 1.0, 0.4203], ["Ga", 0.1667, 0.1667, 0.4203], ["Ga", 0.3333, 0.5, 0.4203], ["Ga", 0.5, 0.8333, 0.4203], ["Ga", 0.5, 0.3333, 0.4203], ["Ga", 0.6667, 0.6667, 0.4203], ["Ga", 0.8333, 1.0, 0.4203], ["Ga", 0.6667, 0.1667, 0.4203], ["Ga", 0.8333, 0.5, 0.4203], ["Ga", 0.0, 0.8333, 0.4203], ["Ga", 1.0, 0.3333, 0.4203], ["N", 0.0, 0.5, 0.4071], ["N", 0.1667, 0.8333, 0.4071], ["N", 0.0, 0.0, 0.4071], ["N", 0.1667, 0.3333, 0.4071], ["N", 0.3333, 0.6667, 0.4071], ["N", 0.3333, 0.1667, 0.4071], ["N", 0.5, 0.5, 0.4071], ["N", 0.6667, 0.8333, 0.4071], ["N", 0.5, 0.0, 0.4071], ["N", 0.6667, 0.3333, 0.4071], ["N", 0.8333, 0.6667, 0.4071], ["N", 0.8333, 0.1667, 0.4071], ["Ga", 0.0, 0.5, 0.3665], ["Ga", 0.1667, 0.8333, 0.3665], ["Ga", 0.0, 0.0, 0.3665], ["Ga", 0.1667, 0.3333, 0.3665], ["Ga", 0.3333, 0.6667, 0.3665], ["Ga", 0.3333, 0.1667, 0.3665], ["Ga", 0.5, 0.5, 0.3665], ["Ga", 0.6667, 0.8333, 0.3665], ["Ga", 0.5, 0.0, 0.3665], ["Ga", 0.6667, 0.3333, 0.3665], ["Ga", 0.8333, 0.6667, 0.3665], ["Ga", 0.8333, 0.1667, 0.3665], ["N", 0.1667, 0.6667, 0.3532], ["N", 0.3333, 1.0, 0.3532], ["N", 0.1667, 0.1667, 0.3532], ["N", 0.3333, 0.5, 0.3532], ["N", 0.5, 0.8333, 0.3532], ["N", 0.5, 0.3333, 0.3532], ["N", 0.6667, 0.6667, 0.3532], ["N", 0.8333, 1.0, 0.3532], ["N", 0.6667, 0.1667, 0.3532], ["N", 0.8333, 0.5, 0.3532], ["N", 0.0, 0.8333, 0.3532], ["N", 1.0, 0.3333, 0.3532], ["H", 0.3333, 1.0, 0.332], ["H", 0.1667, 0.1667, 0.332], ["H", 0.3333, 0.5, 0.332], ["H", 0.5, 0.8333, 0.332], ["H", 0.6667, 0.6667, 0.332], ["H", 0.6667, 0.1667, 0.332], ["H", 0.8333, 0.5, 0.332], ["H", 0.0, 0.8333, 0.332], ["H", 1.0, 0.3333, 0.332], ["Ga", 0.0034, 0.5048, 0.0002], ["Ga", 0.1682, 0.8451, 0.9961], ["Ga", 0.0197, 0.0169, 0.9985], ["Ga", 0.1749, 0.3503, 0.0003], ["Ga", 0.3409, 0.6754, 0.9995], ["Ga", 0.3282, 0.1641, 0.0006], ["Ga", 0.5027, 0.4999, 0.0002], ["Ga", 0.6749, 0.8371, 0.0003], ["Ga", 0.5096, 0.0033, 0.0014], ["Ga", 0.6684, 0.3315, 0.9988], ["Ga", 0.8348, 0.6647, 0.999], ["Ga", 0.8438, 0.1748, 0.0019], ["N", 0.1725, 0.6771, 0.0118], ["N", 0.3401, 0.001, 0.0124], ["N", 0.1729, 0.1844, 0.0143], ["N", 0.3416, 0.5106, 0.0136], ["N", 0.5082, 0.8379, 0.0145], ["N", 0.4996, 0.3293, 0.013], ["N", 0.6708, 0.6676, 0.0126], ["N", 0.845, 0.0059, 0.0122], ["N", 0.6741, 0.1686, 0.014], ["N", 0.8326, 0.4983, 0.0135], ["N", 0.0008, 0.8382, 0.0119], ["N", 0.0066, 0.3422, 0.0143], ["Ga", 0.168, 0.6689, 0.0526], ["Ga", 0.3336, 0.999, 0.0533], ["Ga", 0.1671, 0.169, 0.0541], ["Ga", 0.3346, 0.5016, 0.0537], ["Ga", 0.5007, 0.8334, 0.0541], ["Ga", 0.5001, 0.3324, 0.0534], ["Ga", 0.6674, 0.6665, 0.0533], ["Ga", 0.8353, 0.0005, 0.0533], ["Ga", 0.6675, 0.1673, 0.054], ["Ga", 0.833, 0.4995, 0.0535], ["Ga", 0.0003, 0.8337, 0.0527], ["Ga", 0.0014, 0.3352, 0.0542], ["N", 0.0, 0.5, 0.0671], ["N", 0.1667, 0.8333, 0.0671], ["N", 0.0, 0.0, 0.0671], ["N", 0.1667, 0.3333, 0.0671], ["N", 0.3333, 0.6667, 0.0671], ["N", 0.3333, 0.1667, 0.0671], ["N", 0.5, 0.5, 0.0671], ["N", 0.6667, 0.8333, 0.0671], ["N", 0.5, 0.0, 0.0671], ["N", 0.6667, 0.3333, 0.0671], ["N", 0.8333, 0.6667, 0.0671], ["N", 0.8333, 0.1667, 0.0671], ["Ga", 0.0, 0.5, 0.1077], ["Ga", 0.1667, 0.8333, 0.1077], ["Ga", 0.0, 0.0, 0.1077], ["Ga", 0.1667, 0.3333, 0.1077], ["Ga", 0.3333, 0.6667, 0.1077], ["Ga", 0.3333, 0.1667, 0.1077], ["Ga", 0.5, 0.5, 0.1077], ["Ga", 0.6667, 0.8333, 0.1077], ["Ga", 0.5, 0.0, 0.1077], ["Ga", 0.6667, 0.3333, 0.1077], ["Ga", 0.8333, 0.6667, 0.1077], ["Ga", 0.8333, 0.1667, 0.1077], ["N", 0.1667, 0.6667, 0.121], ["N", 0.3333, 1.0, 0.121], ["N", 0.1667, 0.1667, 0.121], ["N", 0.3333, 0.5, 0.121], ["N", 0.5, 0.8333, 0.121], ["N", 0.5, 0.3333, 0.121], ["N", 0.6667, 0.6667, 0.121], ["N", 0.8333, 1.0, 0.121], ["N", 0.6667, 0.1667, 0.121], ["N", 0.8333, 0.5, 0.121], ["N", 0.0, 0.8333, 0.121], ["N", 1.0, 0.3333, 0.121], ["Ga", 0.1667, 0.6667, 0.1616], ["Ga", 0.3333, 1.0, 0.1616], ["Ga", 0.1667, 0.1667, 0.1616], ["Ga", 0.3333, 0.5, 0.1616], ["Ga", 0.5, 0.8333, 0.1616], ["Ga", 0.5, 0.3333, 0.1616], ["Ga", 0.6667, 0.6667, 0.1616], ["Ga", 0.8333, 1.0, 0.1616], ["Ga", 0.6667, 0.1667, 0.1616], ["Ga", 0.8333, 0.5, 0.1616], ["Ga", 0.0, 0.8333, 0.1616], ["Ga", 1.0, 0.3333, 0.1616], ["N", 0.0, 0.5, 0.1749], ["N", 0.1667, 0.8333, 0.1749], ["N", 0.0, 0.0, 0.1749], ["N", 0.1667, 0.3333, 0.1749], ["N", 0.3333, 0.6667, 0.1749], ["N", 0.3333, 0.1667, 0.1749], ["N", 0.5, 0.5, 0.1749], ["N", 0.6667, 0.8333, 0.1749], ["N", 0.5, 0.0, 0.1749], ["N", 0.6667, 0.3333, 0.1749], ["N", 0.8333, 0.6667, 0.1749], ["N", 0.8333, 0.1667, 0.1749], ["Ga", 0.0, 0.5, 0.2155], ["Ga", 0.1667, 0.8333, 0.2155], ["Ga", 0.0, 0.0, 0.2155], ["Ga", 0.1667, 0.3333, 0.2155], ["Ga", 0.3333, 0.6667, 0.2155], ["Ga", 0.3333, 0.1667, 0.2155], ["Ga", 0.5, 0.5, 0.2155], ["Ga", 0.6667, 0.8333, 0.2155], ["Ga", 0.5, 0.0, 0.2155], ["Ga", 0.6667, 0.3333, 0.2155], ["Ga", 0.8333, 0.6667, 0.2155], ["Ga", 0.8333, 0.1667, 0.2155], ["N", 0.1667, 0.6667, 0.2287], ["N", 0.3333, 1.0, 0.2287], ["N", 0.1667, 0.1667, 0.2287], ["N", 0.3333, 0.5, 0.2287], ["N", 0.5, 0.8333, 0.2287], ["N", 0.5, 0.3333, 0.2287], ["N", 0.6667, 0.6667, 0.2287], ["N", 0.8333, 1.0, 0.2287], ["N", 0.6667, 0.1667, 0.2287], ["N", 0.8333, 0.5, 0.2287], ["N", 0.0, 0.8333, 0.2287], ["N", 1.0, 0.3333, 0.2287], ["H", 0.3333, 1.0, 0.2499], ["H", 0.1667, 0.1667, 0.2499], ["H", 0.3333, 0.5, 0.2499], ["H", 0.5, 0.8333, 0.2499], ["H", 0.6667, 0.6667, 0.2499], ["H", 0.6667, 0.1667, 0.2499], ["H", 0.8333, 0.5, 0.2499], ["H", 0.0, 0.8333, 0.2499], ["H", 1.0, 0.3333, 0.2499], ["O", 0.0151, 0.4782, 0.6182], ["O", 0.9845, 0.6302, 0.9153], ["O", 0.3289, 0.1929, 0.6234], ["Si", 0.2819, 0.0971, 0.7565], ["O", 0.4205, 0.6779, 0.8797], ["O", 0.1048, 0.9658, 0.666], ["O", 0.6181, 0.1603, 0.6955], ["O", 0.0943, 0.5118, 0.712], ["Sn", 0.9459, 0.2792, 0.8092], ["O", 0.4162, 0.8374, 0.7488], ["O", 0.38, 0.708, 0.962], ["O", 0.6147, 0.5308, 0.782], ["Si", 0.5647, 0.8253, 0.8872], ["O", 0.1885, 0.0404, 0.9738], ["Sn", 0.0855, 0.0396, 0.7028], ["O", 0.2234, 0.0329, 0.7255], ["O", 0.6104, 0.9799, 0.6608], ["O", 0.0084, 0.5227, 0.9626], ["O", 0.4942, 0.3245, 0.6678], ["O", 0.0464, 0.7186, 0.831], ["O", 0.5771, 0.9292, 0.8622], ["O", 0.7761, 0.1759, 0.7877], ["O", 0.5977, 0.2786, 0.6202], ["O", 0.0428, 0.295, 0.7728], ["O", 0.7886, 0.629, 0.8853], ["Sn", 0.2453, 0.472, 0.7027], ["O", 0.7844, 0.8816, 0.6678], ["Si", 0.9821, 0.6389, 0.9489], ["O", 0.8623, 0.2085, 0.9633], ["O", 0.4102, 0.888, 0.6961], ["O", 0.9067, 0.8443, 0.9193], ["Si", 0.465, 0.3056, 0.8457], ["O", 0.482, 0.4556, 0.9641], ["O", 0.6634, 0.8447, 0.9626], ["O", 0.8975, 0.9482, 0.7169], ["O", 0.6577, 0.8518, 0.6179], ["O", 0.427, 0.0738, 0.6574], ["Si", 0.1921, 0.0722, 0.8774], ["Si", 0.1537, 0.4835, 0.6301], ["O", 0.5246, 0.3035, 0.8147], ["Si", 0.7209, 0.2313, 0.7627], ["O", 0.6246, 0.6319, 0.9239], ["O", 0.167, 0.137, 0.7693], ["Si", 0.5107, 0.0248, 0.6778], ["O", 0.1715, 0.3899, 0.9634], ["O", 0.8128, 0.2769, 0.7343], ["O", 0.172, 0.8218, 0.6188], ["Sn", 0.0884, 0.9617, 0.9376], ["O", 0.8507, 0.7102, 0.6235], ["Si", 0.6601, 0.4289, 0.7981], ["O", 0.5129, 0.3611, 0.9149], ["O", 0.3206, 0.1702, 0.8566], ["Si", 0.6481, 0.9936, 0.6284], ["O", 0.6576, 0.597, 0.6739], ["Si", 0.9327, 0.1621, 0.938], ["O", 0.1162, 0.8009, 0.9558], ["O", 0.5364, 0.4656, 0.7167], ["Sn", 0.4699, 0.4332, 0.7541], ["Si", 0.7613, 0.7329, 0.9051], ["O", 0.4265, 0.2411, 0.755], ["O", 0.195, 0.5591, 0.916], ["Si", 0.1721, 0.8132, 0.8521], ["O", 0.1924, 0.4678, 0.8658], ["Si", 0.4969, 0.4778, 0.9316], ["O", 0.3454, 0.4488, 0.9199], ["Si", 0.464, 0.8132, 0.7189], ["O", 0.0004, 0.4768, 0.8134], ["Si", 0.8665, 0.542, 0.8925], ["O", 0.545, 0.5512, 0.6197], ["O", 0.3195, 0.4116, 0.784], ["Sn", 0.4514, 0.8525, 0.8308], ["Si", 0.7774, 0.9524, 0.6969], ["O", 0.8646, 0.37, 0.6825], ["Si", 0.017, 0.5081, 0.683], ["O", 0.2076, 0.7171, 0.8729], ["O", 0.2952, 0.6133, 0.619], ["O", 0.5305, 0.8613, 0.9177], ["O", 0.3113, 0.9844, 0.772], ["O", 0.7045, 0.8148, 0.8858], ["Si", 0.4738, 0.2232, 0.6423], ["O", 0.5182, 0.9515, 0.7967], ["O", 0.533, 0.9878, 0.9621], ["Sn", 0.145, 0.1595, 0.6417], ["O", 0.5096, 0.977, 0.6145], ["Si", 0.5236, 0.8373, 0.9509], ["O", 0.371, 0.4635, 0.6752], ["O", 0.6322, 0.882, 0.7141], ["O", 0.6442, 0.2887, 0.9622], ["O", 0.8353, 0.1213, 0.6941], ["O", 0.7128, 0.3652, 0.7739], ["Sn", 0.6814, 0.7132, 0.6422], ["Si", 0.2019, 0.4313, 0.9318], ["Sn", 0.0311, 0.7859, 0.6456], ["O", 0.923, 0.5093, 0.8642], ["O", 0.1546, 0.3338, 0.6209], ["O", 0.4416, 0.4394, 0.8459], ["O", 0.0663, 0.1062, 0.8746], ["Si", 0.5963, 0.2997, 0.899], ["O", 0.0598, 0.2877, 0.9169], ["Si", 0.2541, 0.6108, 0.8851], ["O", 0.2292, 0.0801, 0.9103], ["Sn", 0.0385, 0.2626, 0.8694], ["O", 0.7924, 0.1282, 0.619], ["O", 0.3997, 0.6484, 0.7161], ["Sn", 0.6749, 0.161, 0.9395], ["Sn", 0.3051, 0.4693, 0.8267], ["O", 0.1273, 0.9098, 0.8689], ["O", 0.5867, 0.3205, 0.8661], ["O", 0.2472, 0.3503, 0.7349], ["O", 0.0125, 0.0093, 0.6185], ["Si", 0.7833, 0.2311, 0.7022], ["O", 0.1321, 0.4815, 0.6638], ["O", 0.7857, 0.5209, 0.8194], ["Si", 0.9358, 0.553, 0.8315], ["O", 0.9939, 0.0721, 0.9529], ["O", 0.3689, 0.6605, 0.8172], ["Si", 0.5144, 0.4633, 0.6837], ["O", 0.7997, 0.1062, 0.9173], ["O", 0.1336, 0.2114, 0.6804], ["Si", 0.4507, 0.968, 0.7688], ["O", 0.5706, 0.1048, 0.7533], ["O", 0.0155, 0.6464, 0.673], ["O", 0.8725, 0.2155, 0.8481], ["O", 0.7635, 0.3914, 0.9068], ["O", 0.1239, 0.2907, 0.8272], ["O", 0.313, 0.91, 0.8353], ["O", 0.8481, 0.6421, 0.9616], ["Si", 0.1794, 0.2909, 0.7666], ["O", 0.5535, 0.1438, 0.908]]}, "structure_after_r2scan": {"lattice_angstrom": [[9.567, 5.524, 0.0], [-9.567, 5.524, 0.0], [0.0, 0.0, 48.215]], "sites_fractional": [["Ga", 0.9986, 0.498, 0.5815], ["Ga", 0.1663, 0.8315, 0.5815], ["Ga", 0.9982, 0.0003, 0.581], ["Ga", 0.166, 0.333, 0.5803], ["Ga", 0.3293, 0.6631, 0.5827], ["Ga", 0.3342, 0.1701, 0.5822], ["Ga", 0.5042, 0.5076, 0.5837], ["Ga", 0.6639, 0.8338, 0.579], ["Ga", 0.4987, 0.9983, 0.5787], ["Ga", 0.6568, 0.3256, 0.5842], ["Ga", 0.8343, 0.6698, 0.5831], ["Ga", 0.8295, 0.1645, 0.5821], ["N", 0.1648, 0.665, 0.568], ["N", 0.3314, 0.0028, 0.569], ["N", 0.1679, 0.1675, 0.5688], ["N", 0.3342, 0.4985, 0.5688], ["N", 0.4936, 0.8257, 0.5671], ["N", 0.4981, 0.337, 0.5695], ["N", 0.6713, 0.6703, 0.5684], ["N", 0.8328, 0.0002, 0.5677], ["N", 0.6666, 0.1693, 0.5677], ["N", 0.8279, 0.4975, 0.5715], ["N", 0.9993, 0.8329, 0.5688], ["N", 0.9972, 0.3295, 0.5684], ["Ga", 0.1671, 0.6665, 0.528], ["Ga", 0.3327, 0.0006, 0.5281], ["Ga", 0.1673, 0.167, 0.528], ["Ga", 0.3343, 0.5004, 0.5284], ["Ga", 0.4984, 0.8313, 0.5273], ["Ga", 0.5, 0.3343, 0.5288], ["Ga", 0.6675, 0.6667, 0.528], ["Ga", 0.8335, 0.0006, 0.5277], ["Ga", 0.6675, 0.1681, 0.5279], ["Ga", 0.832, 0.4994, 0.5292], ["Ga", 0.9996, 0.8328, 0.5282], ["Ga", 0.9992, 0.3324, 0.528], ["N", 0.0, 0.5, 0.5148], ["N", 0.1667, 0.8333, 0.5148], ["N", 0.0, 0.0, 0.5148], ["N", 0.1667, 0.3333, 0.5148], ["N", 0.3333, 0.6667, 0.5148], ["N", 0.3333, 0.1667, 0.5148], ["N", 0.5, 0.5, 0.5148], ["N", 0.6667, 0.8333, 0.5148], ["N", 0.5, 0.0, 0.5148], ["N", 0.6667, 0.3333, 0.5148], ["N", 0.8333, 0.6667, 0.5148], ["N", 0.8333, 0.1667, 0.5148], ["Ga", 0.0, 0.5, 0.4742], ["Ga", 0.1667, 0.8333, 0.4742], ["Ga", 0.0, 0.0, 0.4742], ["Ga", 0.1667, 0.3333, 0.4742], ["Ga", 0.3333, 0.6667, 0.4742], ["Ga", 0.3333, 0.1667, 0.4742], ["Ga", 0.5, 0.5, 0.4742], ["Ga", 0.6667, 0.8333, 0.4742], ["Ga", 0.5, 0.0, 0.4742], ["Ga", 0.6667, 0.3333, 0.4742], ["Ga", 0.8333, 0.6667, 0.4742], ["Ga", 0.8333, 0.1667, 0.4742], ["N", 0.1667, 0.6667, 0.4609], ["N", 0.3333, 1.0, 0.4609], ["N", 0.1667, 0.1667, 0.4609], ["N", 0.3333, 0.5, 0.4609], ["N", 0.5, 0.8333, 0.4609], ["N", 0.5, 0.3333, 0.4609], ["N", 0.6667, 0.6667, 0.4609], ["N", 0.8333, 1.0, 0.4609], ["N", 0.6667, 0.1667, 0.4609], ["N", 0.8333, 0.5, 0.4609], ["N", 0.0, 0.8333, 0.4609], ["N", 1.0, 0.3333, 0.4609], ["Ga", 0.1667, 0.6667, 0.4203], ["Ga", 0.3333, 1.0, 0.4203], ["Ga", 0.1667, 0.1667, 0.4203], ["Ga", 0.3333, 0.5, 0.4203], ["Ga", 0.5, 0.8333, 0.4203], ["Ga", 0.5, 0.3333, 0.4203], ["Ga", 0.6667, 0.6667, 0.4203], ["Ga", 0.8333, 1.0, 0.4203], ["Ga", 0.6667, 0.1667, 0.4203], ["Ga", 0.8333, 0.5, 0.4203], ["Ga", 0.0, 0.8333, 0.4203], ["Ga", 1.0, 0.3333, 0.4203], ["N", 0.0, 0.5, 0.4071], ["N", 0.1667, 0.8333, 0.4071], ["N", 0.0, 0.0, 0.4071], ["N", 0.1667, 0.3333, 0.4071], ["N", 0.3333, 0.6667, 0.4071], ["N", 0.3333, 0.1667, 0.4071], ["N", 0.5, 0.5, 0.4071], ["N", 0.6667, 0.8333, 0.4071], ["N", 0.5, 0.0, 0.4071], ["N", 0.6667, 0.3333, 0.4071], ["N", 0.8333, 0.6667, 0.4071], ["N", 0.8333, 0.1667, 0.4071], ["Ga", 0.0, 0.5, 0.3665], ["Ga", 0.1667, 0.8333, 0.3665], ["Ga", 0.0, 0.0, 0.3665], ["Ga", 0.1667, 0.3333, 0.3665], ["Ga", 0.3333, 0.6667, 0.3665], ["Ga", 0.3333, 0.1667, 0.3665], ["Ga", 0.5, 0.5, 0.3665], ["Ga", 0.6667, 0.8333, 0.3665], ["Ga", 0.5, 0.0, 0.3665], ["Ga", 0.6667, 0.3333, 0.3665], ["Ga", 0.8333, 0.6667, 0.3665], ["Ga", 0.8333, 0.1667, 0.3665], ["N", 0.1667, 0.6667, 0.3532], ["N", 0.3333, 1.0, 0.3532], ["N", 0.1667, 0.1667, 0.3532], ["N", 0.3333, 0.5, 0.3532], ["N", 0.5, 0.8333, 0.3532], ["N", 0.5, 0.3333, 0.3532], ["N", 0.6667, 0.6667, 0.3532], ["N", 0.8333, 1.0, 0.3532], ["N", 0.6667, 0.1667, 0.3532], ["N", 0.8333, 0.5, 0.3532], ["N", 0.0, 0.8333, 0.3532], ["N", 1.0, 0.3333, 0.3532], ["H", 0.3333, 1.0, 0.332], ["H", 0.1667, 0.1667, 0.332], ["H", 0.3333, 0.5, 0.332], ["H", 0.5, 0.8333, 0.332], ["H", 0.6667, 0.6667, 0.332], ["H", 0.6667, 0.1667, 0.332], ["H", 0.8333, 0.5, 0.332], ["H", 0.0, 0.8333, 0.332], ["H", 1.0, 0.3333, 0.332], ["Ga", 0.9999, 0.5008, 0.0009], ["Ga", 0.1634, 0.8398, 0.9962], ["Ga", 0.0169, 0.0113, 0.9996], ["Ga", 0.1712, 0.3458, 0.0007], ["Ga", 0.3375, 0.6719, 0.0], ["Ga", 0.3246, 0.1609, 0.0], ["Ga", 0.4983, 0.4949, 0.0002], ["Ga", 0.6714, 0.8336, 0.0004], ["Ga", 0.5059, 0.9997, 0.0017], ["Ga", 0.6649, 0.3277, 0.9993], ["Ga", 0.8304, 0.6598, 0.9998], ["Ga", 0.8405, 0.171, 0.002], ["N", 0.1693, 0.6738, 0.0119], ["N", 0.336, 0.9978, 0.0121], ["N", 0.1707, 0.1806, 0.0144], ["N", 0.338, 0.5069, 0.0137], ["N", 0.5054, 0.8349, 0.0146], ["N", 0.4966, 0.3257, 0.0131], ["N", 0.6663, 0.6635, 0.0126], ["N", 0.8423, 0.0023, 0.0122], ["N", 0.6712, 0.1648, 0.0141], ["N", 0.8295, 0.4944, 0.014], ["N", 0.9974, 0.8331, 0.0124], ["N", 0.0031, 0.3381, 0.0144], ["Ga", 0.1675, 0.6686, 0.0528], ["Ga", 0.3331, 0.9989, 0.0533], ["Ga", 0.1671, 0.1689, 0.0543], ["Ga", 0.3341, 0.5011, 0.0538], ["Ga", 0.5004, 0.8331, 0.0543], ["Ga", 0.4996, 0.3319, 0.0535], ["Ga", 0.6667, 0.6659, 0.0534], ["Ga", 0.8347, 0.0001, 0.0534], ["Ga", 0.6672, 0.1669, 0.0541], ["Ga", 0.8324, 0.4989, 0.0538], ["Ga", 0.9998, 0.8329, 0.0531], ["Ga", 0.0008, 0.3345, 0.0543], ["N", 0.0, 0.5, 0.0671], ["N", 0.1667, 0.8333, 0.0671], ["N", 0.0, 0.0, 0.0671], ["N", 0.1667, 0.3333, 0.0671], ["N", 0.3333, 0.6667, 0.0671], ["N", 0.3333, 0.1667, 0.0671], ["N", 0.5, 0.5, 0.0671], ["N", 0.6667, 0.8333, 0.0671], ["N", 0.5, 0.0, 0.0671], ["N", 0.6667, 0.3333, 0.0671], ["N", 0.8333, 0.6667, 0.0671], ["N", 0.8333, 0.1667, 0.0671], ["Ga", 0.0, 0.5, 0.1077], ["Ga", 0.1667, 0.8333, 0.1077], ["Ga", 0.0, 0.0, 0.1077], ["Ga", 0.1667, 0.3333, 0.1077], ["Ga", 0.3333, 0.6667, 0.1077], ["Ga", 0.3333, 0.1667, 0.1077], ["Ga", 0.5, 0.5, 0.1077], ["Ga", 0.6667, 0.8333, 0.1077], ["Ga", 0.5, 0.0, 0.1077], ["Ga", 0.6667, 0.3333, 0.1077], ["Ga", 0.8333, 0.6667, 0.1077], ["Ga", 0.8333, 0.1667, 0.1077], ["N", 0.1667, 0.6667, 0.121], ["N", 0.3333, 1.0, 0.121], ["N", 0.1667, 0.1667, 0.121], ["N", 0.3333, 0.5, 0.121], ["N", 0.5, 0.8333, 0.121], ["N", 0.5, 0.3333, 0.121], ["N", 0.6667, 0.6667, 0.121], ["N", 0.8333, 1.0, 0.121], ["N", 0.6667, 0.1667, 0.121], ["N", 0.8333, 0.5, 0.121], ["N", 0.0, 0.8333, 0.121], ["N", 1.0, 0.3333, 0.121], ["Ga", 0.1667, 0.6667, 0.1616], ["Ga", 0.3333, 1.0, 0.1616], ["Ga", 0.1667, 0.1667, 0.1616], ["Ga", 0.3333, 0.5, 0.1616], ["Ga", 0.5, 0.8333, 0.1616], ["Ga", 0.5, 0.3333, 0.1616], ["Ga", 0.6667, 0.6667, 0.1616], ["Ga", 0.8333, 1.0, 0.1616], ["Ga", 0.6667, 0.1667, 0.1616], ["Ga", 0.8333, 0.5, 0.1616], ["Ga", 0.0, 0.8333, 0.1616], ["Ga", 1.0, 0.3333, 0.1616], ["N", 0.0, 0.5, 0.1749], ["N", 0.1667, 0.8333, 0.1749], ["N", 0.0, 0.0, 0.1749], ["N", 0.1667, 0.3333, 0.1749], ["N", 0.3333, 0.6667, 0.1749], ["N", 0.3333, 0.1667, 0.1749], ["N", 0.5, 0.5, 0.1749], ["N", 0.6667, 0.8333, 0.1749], ["N", 0.5, 0.0, 0.1749], ["N", 0.6667, 0.3333, 0.1749], ["N", 0.8333, 0.6667, 0.1749], ["N", 0.8333, 0.1667, 0.1749], ["Ga", 0.0, 0.5, 0.2155], ["Ga", 0.1667, 0.8333, 0.2155], ["Ga", 0.0, 0.0, 0.2155], ["Ga", 0.1667, 0.3333, 0.2155], ["Ga", 0.3333, 0.6667, 0.2155], ["Ga", 0.3333, 0.1667, 0.2155], ["Ga", 0.5, 0.5, 0.2155], ["Ga", 0.6667, 0.8333, 0.2155], ["Ga", 0.5, 0.0, 0.2155], ["Ga", 0.6667, 0.3333, 0.2155], ["Ga", 0.8333, 0.6667, 0.2155], ["Ga", 0.8333, 0.1667, 0.2155], ["N", 0.1667, 0.6667, 0.2287], ["N", 0.3333, 1.0, 0.2287], ["N", 0.1667, 0.1667, 0.2287], ["N", 0.3333, 0.5, 0.2287], ["N", 0.5, 0.8333, 0.2287], ["N", 0.5, 0.3333, 0.2287], ["N", 0.6667, 0.6667, 0.2287], ["N", 0.8333, 1.0, 0.2287], ["N", 0.6667, 0.1667, 0.2287], ["N", 0.8333, 0.5, 0.2287], ["N", 0.0, 0.8333, 0.2287], ["N", 1.0, 0.3333, 0.2287], ["H", 0.3333, 1.0, 0.2499], ["H", 0.1667, 0.1667, 0.2499], ["H", 0.3333, 0.5, 0.2499], ["H", 0.5, 0.8333, 0.2499], ["H", 0.6667, 0.6667, 0.2499], ["H", 0.6667, 0.1667, 0.2499], ["H", 0.8333, 0.5, 0.2499], ["H", 0.0, 0.8333, 0.2499], ["H", 1.0, 0.3333, 0.2499], ["O", 0.0157, 0.481, 0.6188], ["O", 0.9642, 0.6084, 0.916], ["O", 0.3296, 0.1912, 0.624], ["Si", 0.2705, 0.081, 0.7564], ["O", 0.4014, 0.6635, 0.8802], ["O", 0.0968, 0.9455, 0.6661], ["O", 0.6136, 0.1507, 0.6966], ["O", 0.0898, 0.4982, 0.7129], ["Sn", 0.9293, 0.257, 0.8102], ["O", 0.402, 0.8212, 0.7479], ["O", 0.3727, 0.7002, 0.9624], ["O", 0.599, 0.5106, 0.7829], ["Si", 0.548, 0.8091, 0.8873], ["O", 0.1765, 0.0324, 0.9737], ["Sn", 0.0735, 0.0166, 0.7021], ["O", 0.2115, 0.0152, 0.7256], ["O", 0.6137, 0.9784, 0.6611], ["O", 0.9983, 0.5133, 0.9633], ["O", 0.4977, 0.319, 0.6685], ["O", 0.0237, 0.6948, 0.8313], ["O", 0.5598, 0.9108, 0.8618], ["O", 0.761, 0.154, 0.7884], ["O", 0.599, 0.277, 0.6205], ["O", 0.0301, 0.2758, 0.7743], ["O", 0.767, 0.6065, 0.886], ["Sn", 0.2403, 0.4591, 0.7033], ["O", 0.7807, 0.8739, 0.6688], ["Si", 0.9696, 0.6273, 0.9494], ["O", 0.8508, 0.1969, 0.9631], ["O", 0.4071, 0.88, 0.6952], ["O", 0.8912, 0.8256, 0.9193], ["Si", 0.4421, 0.2827, 0.8461], ["O", 0.4626, 0.4374, 0.9647], ["O", 0.6555, 0.8367, 0.9627], ["O", 0.8894, 0.9329, 0.7179], ["O", 0.6603, 0.8495, 0.6183], ["O", 0.4276, 0.0697, 0.6573], ["Si", 0.17, 0.0505, 0.8774], ["Si", 0.1526, 0.4812, 0.6305], ["O", 0.5023, 0.2817, 0.8151], ["Si", 0.7076, 0.213, 0.7637], ["O", 0.6101, 0.6156, 0.9253], ["O", 0.1562, 0.1209, 0.7694], ["Si", 0.5098, 0.0189, 0.6776], ["O", 0.1572, 0.3756, 0.9636], ["O", 0.8034, 0.2652, 0.7358], ["O", 0.1714, 0.8196, 0.619], ["Sn", 0.0729, 0.9482, 0.9378], ["O", 0.8483, 0.7033, 0.6239], ["Si", 0.6406, 0.4065, 0.7993], ["O", 0.4923, 0.3435, 0.9153], ["O", 0.2957, 0.1484, 0.8561], ["Si", 0.6517, 0.992, 0.6287], ["O", 0.649, 0.5926, 0.6749], ["Si", 0.9185, 0.1502, 0.9375], ["O", 0.1032, 0.79, 0.9556], ["O", 0.529, 0.4562, 0.7175], ["Sn", 0.4567, 0.4164, 0.7547], ["Si", 0.7442, 0.7146, 0.9057], ["O", 0.4151, 0.225, 0.7546], ["O", 0.1805, 0.5483, 0.917], ["Si", 0.1498, 0.7924, 0.852], ["O", 0.1747, 0.4506, 0.8669], ["Si", 0.4798, 0.4618, 0.9322], ["O", 0.3305, 0.437, 0.9202], ["Si", 0.4567, 0.803, 0.7181], ["O", 0.9792, 0.4527, 0.8147], ["Si", 0.8454, 0.5206, 0.8934], ["O", 0.543, 0.548, 0.6202], ["O", 0.3065, 0.3907, 0.786], ["Sn", 0.431, 0.8326, 0.831], ["Si", 0.7715, 0.9423, 0.6981], ["O", 0.8605, 0.3583, 0.6837], ["Si", 0.0131, 0.4954, 0.6839], ["O", 0.1849, 0.6982, 0.8735], ["O", 0.2946, 0.6115, 0.6196], ["O", 0.5195, 0.8497, 0.9178], ["O", 0.2995, 0.9688, 0.7723], ["O", 0.685, 0.7939, 0.8861], ["Si", 0.4749, 0.2199, 0.6425], ["O", 0.5006, 0.9279, 0.7966], ["O", 0.5264, 0.9799, 0.9624], ["Sn", 0.1453, 0.1586, 0.6417], ["O", 0.5132, 0.9758, 0.6148], ["Si", 0.5156, 0.8293, 0.9511], ["O", 0.3607, 0.4432, 0.6758], ["O", 0.6262, 0.8736, 0.7151], ["O", 0.6357, 0.2813, 0.9629], ["O", 0.8324, 0.112, 0.6962], ["O", 0.6966, 0.344, 0.7756], ["Sn", 0.6801, 0.7078, 0.6426], ["Si", 0.1877, 0.42, 0.9322], ["Sn", 0.0279, 0.768, 0.6457], ["O", 0.9034, 0.487, 0.8654], ["O", 0.1531, 0.332, 0.6213], ["O", 0.423, 0.4192, 0.8473], ["O", 0.0466, 0.0886, 0.8766], ["Si", 0.5724, 0.2778, 0.8996], ["O", 0.046, 0.2778, 0.9168], ["Si", 0.2351, 0.5952, 0.8857], ["O", 0.214, 0.0563, 0.9098], ["Sn", 0.02, 0.2455, 0.8707], ["O", 0.796, 0.1268, 0.6193], ["O", 0.3955, 0.6395, 0.7141], ["Sn", 0.6637, 0.1537, 0.9398], ["Sn", 0.2874, 0.4497, 0.8279], ["O", 0.1027, 0.8889, 0.8681], ["O", 0.5612, 0.2933, 0.8667], ["O", 0.2413, 0.3439, 0.7367], ["O", 0.0113, 0.0108, 0.6187], ["Si", 0.7782, 0.2206, 0.7036], ["O", 0.1285, 0.4729, 0.6642], ["O", 0.7629, 0.4956, 0.8213], ["Si", 0.9145, 0.5291, 0.8326], ["O", 0.9791, 0.0587, 0.9512], ["O", 0.3506, 0.64, 0.8181], ["Si", 0.5093, 0.4541, 0.6844], ["O", 0.7867, 0.0998, 0.9166], ["O", 0.1279, 0.1941, 0.6811], ["Si", 0.4367, 0.9494, 0.7686], ["O", 0.5587, 0.0868, 0.7537], ["O", 0.0103, 0.6337, 0.6742], ["O", 0.8542, 0.1932, 0.8489], ["O", 0.7405, 0.3689, 0.9073], ["O", 0.1068, 0.2707, 0.8288], ["O", 0.2917, 0.8882, 0.8354], ["O", 0.837, 0.6318, 0.9625], ["Si", 0.1681, 0.2745, 0.7679], ["O", 0.5295, 0.1239, 0.9099]]}, "definitions": "The barrier for holes is the channel's valence edge less the insulator's, and that for electrons is the insulator's conduction edge less the channel's. By our own rule, the glass's valence edge passes over one filled level for every 20 anions, which in oxides usually puts it 0.2 to 0.7 eV under the highest, and with nitrogen can put it further. Its conduction edge passes over up to as many empty levels that are spread over fewer than ten atoms.", "run_times": ["r²SCAN and HSE06 on the channel's crystal (4 atoms): 11 s on 16 vCPUs (Intel Xeon).", "melt, quench and vibrations of the glass with PET-MAD, 6 runs (111 atoms): 986 to 2,793 s each on 4 vCPUs (AMD EPYC, Intel Xeon).", "r²SCAN relaxation of the glass in the DFT code, 6 runs (111 atoms): 178 to 680 s each on 16 vCPUs (AMD EPYC, Intel Xeon).", "levels of the glass in the DFT code, once with HSE06 and twice with dielectric-dependent PBE0, 6 runs (111 atoms): 250 to 629 s each on 16 vCPUs (AMD EPYC, Intel Xeon).", "melt and quench of the insulator on the channel with PET-MAD, 10 runs (297 atoms): 581 to 1,803 s each on 16 vCPUs (AMD EPYC, Intel Xeon).", "r²SCAN relaxation of the stack in the DFT code, 10 runs (387 atoms): 450 to 1,264 s each on 16 vCPUs (AMD EPYC, Intel Xeon)."]}